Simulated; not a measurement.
{"formula": "Na2CdSnS4", "space_group": "I-4", "property": "the band gap in LAK, TASK, mTASK or HLE17, semilocal stand-ins for a hybrid", "method": {"name": "a meta-GGA made for gaps, starting from the crystal as relaxed in r²SCAN+rVV10", "program": "VASP 6.6.1", "settings": {"functional": "HLE17"}, "run_in": "HLE17", "in_general": "Each meta-GGA is self-consistent on the ground state's structure and magnetic order, without spin–orbit coupling. Against measured gaps, our mean signed errors for s–p semiconductors and for insulators over 4.5 eV were: TASK +0.1 and −0.5 eV, mTASK +0.4 and +0.5, LAK −0.2 and −2.4, HLE17 −0.3 and −1.7, and r²SCAN −0.6 and −2.5. All were low for oxides with empty d shells, and TASK averaged −0.7 in oxides and fluorides. VASP gives the levels, and our own scripts find the band edges. Any check in GPAW calls Libxc through a wrapper of our own for LAK and HLE17, and makes some of its PAW files afresh.", "caveats": ["HLE17's authors scaled its exchange and correlation empirically, partly to match semiconductors' measured band gaps, and this crystal may have been among those used."]}, "structure": {"cell": {"a": 6.538, "c": 9.685}, "sites": [["Na", "2a", 0, 0, 0], ["Na", "2c", 0, 0.5, 0.25], ["Cd", "2b", 0, 0, 0.5], ["Sn", "2d", 0, 0.5, 0.75], ["S", "8g", 0.2122, 0.2657, 0.6243]], "relaxed_in": "r²SCAN+rVV10", "starting_structure": "a calculated one from the Materials Project"}, "values": {"band_gap_in_HLE17_in_eV": 2.58, "excess_of_the_least_direct_gap_over_the_band_gap_in_HLE17_in_eV": 0}, "notes_on_the_results": {"notes": ["Band gap in HLE17, by VASP, on the structure that r²SCAN+rVV10 gave: 2.58 eV, direct, at Γ.", "Band gap in r²SCAN+rVV10 itself, by our DFT code in the ground state: 2.37 eV, direct, at Γ."]}, "run_times": {"this_calculation": ["VASP, HLE17 ground state and band-edge search (8 atoms, 48 k-points): 2.0 min on 16 vCPUs (Intel Xeon)."]}}